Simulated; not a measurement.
{"formula": "VRu3", "space_group": "P6_3/mmc", "property": "magnetic moments under pressure", "method": {"name": "r²SCAN, from cells of slightly less and more volume with the shape and atoms relaxed, at 0 K", "program": "dft", "known_error": "In our tests of r²SCAN on three strongly magnetic metals, the net moment's fall with pressure was within 12% of the measured one in two of them, but three times too small in YFe₂, and in 29 crystals whose d ln m/d ln V was 1 or more, another meta-GGA found no magnetic order in half, and typically differed by a factor of two in the rest."}, "caution": "The crystal's structure or ground state is in some doubt; see the notes after the results.", "structure": {"cell": {"a": 5.415, "c": 4.234}, "sites": [["V", "2c", "1/3", "2/3", 0.25], ["Ru", "6h", 0.8307, 0.6614, 0.25]], "relaxed_in": "r²SCAN", "starting_structure": "a calculated one from the Materials Project"}, "values": {"log_moment_slope_with_log_volume": 8.72, "hydrostatic_bulk_modulus_GPa": 292}, "ground_state": {"method": "r²SCAN", "program": "dft", "energy_above_hull_meV_per_atom": 71, "magnetic_order": "ferromagnetic"}, "notes_on_the_results": {"notes": ["With 2% less and more volume (steps of 0.02 in ln V), and the shape and atoms relaxed, in the same magnetic order, the pressure changes by +6.13 and −5.54 GPa, which is a bulk modulus of 292 GPa. Each 1% of volume changes a by 0.35% and c by 0.30%.", "The integral of the spin density's size, which is 0.23 μB per atom, changes by −15.28% when squeezed and by +19.59% when stretched, so d ln m/d ln V is 8.72. The net moment changes by +0.014 and −0.032 μB per formula unit.", "The remaining notes are on the crystal's structure and ground state.", "DFT often gives a metal weak moments that the real one lacks, so this one's may not be real."]}, "run_times": {"this_property": ["r²SCAN relaxation in a fixed cell, 7 runs (8 atoms, 972 k-points, spin-polarised): from 8 s (1 step) to 20 s (3 steps) on 16 vCPUs, summing to 1.9 min."]}}